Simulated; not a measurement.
{"formula": "Ag2CdI4", "space_group": "I-42m", "property": "large polarons", "method": {"name": "r²SCAN+rVV10, by Fröhlich's model and Feynman's solution of it, from the band masses, the Born charges and the vibrations at Γ, with the response to a field in r²SCAN", "program": "dft", "known_error": "In our tests on six simple semiconductors and halides, the electrons' coupling lay within 20% of the value that follows from measurements in five (listed by Devreese, arXiv:cond-mat/0004497) and was half of it in CuCl (whose measured phonon we took from memory), and holes, edges of d or f bands and compounds of Pb, Bi or Po weren't tested."}, "notes": ["Spin–orbit coupling is left out. Where an edge is made of the levels of I, other than s levels, it can change that carrier's mass severalfold, and the other values change with the mass.", "Masses are in electron masses, at the polar phonons' energy from each band edge, and α is the Fröhlich coupling. The model leaves out short-range forces, which can trap a carrier whatever its α.", "The remaining notes are on the crystal's structure and ground state.", "r²SCAN+rVV10 puts Cu's and Ag's filled d levels too high, so such a compound's gap is typically 1 to 2 eV too narrow, and can close.", "With spin–orbit coupling a gap in r²SCAN+rVV10 is usually too narrow, so it needn't be nearer the real one than the gap without."], "caution": "Some of these results are doubtful; see the notes after them.", "values": {"electron_frohlich_coupling": null, "electron_polaron_binding_meV": null, "electron_polaron_mass_m_e": null, "hole_frohlich_coupling": null, "hole_polaron_binding_meV": null, "hole_polaron_mass_m_e": null, "mean_longitudinal_polar_phonon_meV": null}, "structure": {"cell": {"a": 6.386, "c": 12.574}, "sites": [["Ag", "4d", 0, 0.5, 0.25], ["Cd", "2a", 0, 0, 0], ["I", "8i", 0.2339, 0.2339, 0.384]], "relaxed_in": "r²SCAN+rVV10", "starting_structure": "a calculated one from the Materials Project"}, "ground_state": {"method": "r²SCAN+rVV10", "program": "dft", "energy_above_hull_meV_per_atom": 21, "magnetic_order": "none"}, "notes_on_the_results": {"notes": ["A polar vibration is so soft that the coupling depends on small errors in the forces. The lowest polar one lies at 31 cm⁻¹, and its kinetic energy is 53% I and 37% Ag. Adding (2.5 meV)² to the square of each vibration's energy changes the coupling by more than our limit of 8%.", "ε∞ is 4.50 and ε₀ is 6.41, and 1/ε∞ − 1/ε₀, as a mean over directions, is 0.0662. The longitudinal polar modes that screen most lie between 6 and 19 meV. One mean stands for them only roughly. Of all this, only ε∞ counts as a value.", "Electrons, at Γ: the conductivity mass is 0.26, and α uses ⟨√m⟩² = 0.26. Summed over the polar modes, α is 1.09, and with a mean phonon of 14 meV the length √(ħ/2mω) is 32.7 Å. The polaron is bound by 15.2 meV, and its mass is 0.31. None of these numbers for the electrons counts as a value, since they rest on that soft vibration.", "Holes, at Γ: the conductivity mass is 0.83, and α uses ⟨√m⟩² = 0.80, over 2 bands. Summed over the polar modes, α is 1.91, and with a mean phonon of 14 meV the length √(ħ/2mω) is 18.6 Å. The polaron is bound by 27.1 meV, and its mass is 1.2. The bands' mixing, which is left out, would make the polaron heavier. By direction and band, the masses run from about 0.25 to 3.0 or more, so one mass stands for them only roughly. None of these numbers for the holes counts as a value, since they rest on that soft vibration."]}, "run_times": {"this_property": ["r²SCAN+rVV10 finite-difference Γ-point phonons with their ground state (7 atoms, 75 k-points): 33 s on 16 vCPUs (AMD EPYC).", "r²SCAN DFPT permittivity and Born charges with their ground state (7 atoms, 75 k-points, further k-points of its own for the field's response): 17 s on 16 vCPUs (AMD EPYC).", "r²SCAN+rVV10 single point with band energies (7 atoms, 32 k-points, bands at 49 k-points): 23 s on 4 vCPUs (AMD EPYC).", "Together these used 15 vCPU-minutes."]}}